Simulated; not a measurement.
{"formula": "LaMgPt2Ga", "space_group": "I-4m2", "property": "Bader charges", "method": {"name": "r²SCAN, with Bader's analysis of the density", "program": "our DFT code", "known_error": "In our tests on over 100 crystals, our DFT code's and VASP's mean charges of an element differed by 0.01 e in the median, and by about 0.3 e at most, in perchlorates, where our DFT code's match a calculation with all the electrons."}, "notes": ["A Bader charge is not an oxidation state: in a salt it's usually smaller, and in an alloy it also counts how the atoms share the space.", "Our own script averages the atoms' charges, and gives any maximum of the density on a bond between two like atoms of a non-metal or metalloid to those atoms.", "Electrons between the atoms, as in an electride, count as an atom's unless the density has a maximum there.", "The values leave out spin–orbit coupling."], "structure": {"cell": {"a": 4.114, "c": 12}, "sites": [["La", "2a", 0, 0, 0], ["Mg", "2c", 0, 0.5, 0.25], ["Pt", "4e", 0, 0, 0.386], ["Ga", "2d", 0, 0.5, 0.75]], "relaxed_in": "r²SCAN", "starting_structure": "a calculated one from the Alexandria database"}, "values": {"mean_charges_e": {"La": 1.66, "Mg": 1.57, "Pt": -1.73, "Ga": 0.22}, "mean_basin_volumes_Å3": {"La": 21.4, "Mg": 5.8, "Pt": 28.6, "Ga": 17.1}}, "ground_state": {"method": "r²SCAN", "program": "our DFT code", "energy_above_hull_meV_per_atom": 19, "magnetic_order": "none"}, "run_times": {"this_property": ["Our DFT code, r²SCAN single point with Bader charges (5 atoms, 864 k-points): 19 s on 4 vCPUs (AMD EPYC)."]}}